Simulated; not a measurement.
{"formula": "Y3NiPt2Sn3", "space_group": "P-62m", "property": "electric field gradients and quadrupole couplings", "method": {"name": "r²SCAN", "program": "our DFT code", "known_error": "These runs use's own PAW data, which differ from the ground state's."}, "notes": ["The gradients are for atoms at rest. Vzz is the tensor's principal value of largest size. A coupling is the size of eQVzz/h, for the isotope's tabulated quadrupole moment Q (Stone, IAEA, INDC(NDS)-0833, 2021).", "Spin–orbit coupling is left out, which can move the gradients at and beside Pt and Sn. In our tests it moved some heavy elements' by next to nothing, and Bi's in Bi₂Se₃ by over half.", "We haven't compared a gradient at Pt with measurement, so the known error doesn't cover it."], "caution": "Some of these results are doubtful; see the notes after them.", "structure": {"cell": {"a": 7.459, "c": 3.916}, "sites": [["Y", "3f", 0.4054, 0, 0], ["Ni", "1a", 0, 0, 0], ["Pt", "2d", "1/3", "2/3", 0.5], ["Sn", "3g", 0.7525, 0, 0.5]], "relaxed_in": "r²SCAN", "starting_structure": "a guess, made by putting other elements into another crystal's structure, and relaxing or resizing it with learned potentials"}, "values": {"sites": {"Y": {"Vzz_1e21_V_per_m2": 4.41, "asymmetry": 0.59}, "Ni": {"Vzz_1e21_V_per_m2": 2.68, "asymmetry": 0.0, "isotope": "61Ni", "quadrupole_coupling_size_MHz": 10.5, "highest_NQR_line_MHz": 5.24}, "Pt": {"Vzz_1e21_V_per_m2": 28.7, "asymmetry": 0.0, "Vzz_axis": "along c"}, "Sn": {"Vzz_1e21_V_per_m2": 8.3, "asymmetry": 0.14}}}, "ground_state": {"method": "r²SCAN", "program": "our DFT code", "energy_above_hull_meV_per_atom": 0, "magnetic_order": "none"}, "notes_on_the_results": {"notes": ["By Löwdin's projections in our DFT code, Pt's d orbitals hold 9.05 electrons, and dxy + dx²−y² − (dxz + dyz)/2 − dz² is 0.00, with z along the axis of Vzz. These counts move charge from anions to cations, so they compare only between sites with like neighbours, and to about 0.03 electron. A positive imbalance makes Vzz more positive, but uneven p orbitals, which aren't counted, often outweigh it.", "The gradient at Pt is what is left of large parts that cancel.", "The gradient at Ni is less sure than the known error says. In our repeats of gradients over 0.3 × 10²¹ V/m² that passed our other checks, our DFT code's and VASP's sizes differed by over a quarter at 17 of 48 sites of Ni, against 4% of the sites of most other elements.", "At Y, Ni and Sn, a coarser mesh of k-points may change the gradient by up to a quarter, or by 0.04 × 10²¹ V/m² where it is small."]}, "run_times": {"this_property": ["Our DFT code, r²SCAN single point with electric field gradients (9 atoms, 2,541 k-points): 3.3 min on 4 vCPUs (Intel Xeon).", "Our DFT code, r²SCAN single point with electric field gradients on a coarser k-mesh as a check (9 atoms, 1,296 k-points): 1.7 min on 4 vCPUs (Intel Xeon).", "Our DFT code, r²SCAN single point (9 atoms, 637 k-points): 35 s on 4 vCPUs (AMD EPYC).", "Together these used 22 vCPU-minutes."]}}